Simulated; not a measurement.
{"formula": "Cu2ZnSiTeSe3", "space_group": "Cm", "property": "Raman spectrum", "method": {"name": "harmonic modes at Γ, from force constants, Born charges and Raman tensors by perturbation theory in r²SCAN, with Placzek's formula for a powder's areas at 532 nm and 300 K, off resonance", "program": "The DFT code, with our own scripts for the modes, their symmetries and their areas", "known_error": "In our tests on 40 insulators, half of 110 measured Raman lines were met within 1.4%, and nine in ten within 7%."}, "notes": ["Strongest means of largest area. Widths aren't calculated, and a narrow line may stand taller.", "Only a few kinds of bond are examined in naming a mode's motion, so it may also stretch others.", "Copper's filled 3d levels lie too high in r²SCAN, which often makes the gap far too narrow, so the electrons' response may be several times too large.", "Stability away from Γ wasn't calculated.", "The values leave out spin–orbit coupling.", "The remaining notes are on the crystal's structure and ground state.", "r²SCAN puts Cu's and Ag's filled d levels too high, so such a compound's gap is typically 0.6 to 1.1 eV too narrow, and can close."], "caution": "Some of these results are doubtful; see the notes after them.", "structure": {"cell": {"a": 8.013, "b": 7.932, "c": 6.888, "beta": 124.97}, "sites": [["Cu", "4b", 0, 0.2351, 0], ["Zn", "2a", 0.4957, 0, 0.4789], ["Si", "2a", 0.9779, 0, 0.4797], ["Te", "2a", 0.3614, 0, 0.7488], ["Se", "2a", 0.873, 0, 0.7303], ["Se", "4b", 0.3649, 0.264, 0.2343]], "relaxed_in": "r²SCAN", "starting_structure": "a calculated one from the Open Quantum Materials Database"}, "values": {"lines_allowed_by_symmetry": 21, "strongest_line_cm-1": null, "strongest_line_percent_of_area": null, "strongest_line_efficiency_1e-9_per_cm_per_sr": null, "total_efficiency_1e-9_per_cm_per_sr": null, "lines": [{"frequency_cm-1": 62, "symmetry": "A″", "area_percent_of_strongest": null, "kinetic_energy_and_motion": "Se 33%, Zn 31%, Cu 25%"}, {"frequency_cm-1": 62, "symmetry": "A′", "area_percent_of_strongest": null, "kinetic_energy_and_motion": "Cu 32%, Se 25%, Zn 22%"}, {"frequency_cm-1": 73, "symmetry": "A″", "area_percent_of_strongest": null, "kinetic_energy_and_motion": "Cu 69%, Se 19%"}, {"frequency_cm-1": 94, "symmetry": "A′", "area_percent_of_strongest": null, "kinetic_energy_and_motion": "Cu 37%, Te 34%"}, {"frequency_cm-1": 98, "symmetry": "A′", "area_percent_of_strongest": null, "kinetic_energy_and_motion": "Zn 39%, Se 32%"}, {"frequency_cm-1": 100, "symmetry": "A″", "area_percent_of_strongest": null, "kinetic_energy_and_motion": "Cu 55%, Se 37%"}, {"frequency_cm-1": 152, "symmetry": "A′", "area_percent_of_strongest": null, "kinetic_energy_and_motion": "Cu 74%"}, {"frequency_cm-1": 156, "symmetry": "A″", "area_percent_of_strongest": null, "kinetic_energy_and_motion": "Zn 38%, Cu 34%, Se 25%"}, {"frequency_cm-1": 162, "symmetry": "A′", "area_percent_of_strongest": null, "kinetic_energy_and_motion": "Cu 49%, Se 23%, Zn 22%; stretches Cu–Se"}, {"frequency_cm-1": 168, "symmetry": "A″", "area_percent_of_strongest": null, "kinetic_energy_and_motion": "Se 58%, Te 34%"}, {"frequency_cm-1": 169, "symmetry": "A′", "area_percent_of_strongest": null, "kinetic_energy_and_motion": "Se 48%, Te 37%"}, {"frequency_cm-1": 183, "symmetry": "A″", "area_percent_of_strongest": null, "kinetic_energy_and_motion": "Se 42%, Cu 40%, Te 17%; stretches Cu–Se"}, {"frequency_cm-1": 188, "symmetry": "A″", "area_percent_of_strongest": null, "kinetic_energy_and_motion": "Se 64%, Cu 19%, Zn 16%; stretches Cu–Se"}, {"frequency_cm-1": 190, "symmetry": "A′", "area_percent_of_strongest": null, "kinetic_energy_and_motion": "Se 53%, Zn 23%"}, {"frequency_cm-1": 191, "symmetry": "A′", "area_percent_of_strongest": null, "kinetic_energy_and_motion": "Se 57%, Cu 21%; stretches Cu–Se"}, {"frequency_cm-1": 197, "symmetry": "A′", "area_percent_of_strongest": null, "kinetic_energy_and_motion": "Se 80%; stretches Cu–Se"}, {"frequency_cm-1": 208, "symmetry": "A′", "area_percent_of_strongest": null, "kinetic_energy_and_motion": "Se 62%, Zn 34%"}, {"frequency_cm-1": 210, "symmetry": "A″", "area_percent_of_strongest": null, "kinetic_energy_and_motion": "Se 67%, Cu 28%; stretches Cu–Se"}, {"frequency_cm-1": 357, "symmetry": "A″", "area_percent_of_strongest": null, "kinetic_energy_and_motion": "Si 83%, Se 16%; stretches Si–Se"}, {"frequency_cm-1": 360, "symmetry": "A′", "area_percent_of_strongest": null, "kinetic_energy_and_motion": "Si 87%"}, {"frequency_cm-1": 390, "symmetry": "A′", "area_percent_of_strongest": null, "kinetic_energy_and_motion": "Si 84%; stretches Si–Se"}], "optical_modes_by_where_symmetry_allows_them": {"Raman and infrared": "12A′ + 9A″"}, "mean_electronic_permittivity": 9.1}, "ground_state": {"method": "r²SCAN", "program": "dft", "energy_above_hull_meV_per_atom": 30, "magnetic_order": "none"}, "notes_on_the_results": {"notes": ["In r²SCAN the least direct gap is only 0.67 eV, under our limit of 0.7 eV, below which a response of third order depends strongly on the gap, and may not be converged. So the lines' areas are unsettled, and nothing that rests on them counts as a value.", "By the unsettled areas, the line of largest area, at 197 cm⁻¹ and of symmetry A′, has an efficiency of 7683 × 10⁻⁹ per cm and steradian, and 33% of the area of all the transverse lines. Together, they have 23073 × 10⁻⁹ per cm and steradian.", "In the vibration at 197 cm⁻¹, with the largest move of an atom taken as 0.1 Å, the first-order changes of length include +0.06 to +0.07 Å for Si–Se (2.31 to 2.33 Å long), −0.13 to +0.06 Å for Cu–Se (2.40 to 2.41 Å long) and +0.06 Å for Si–Te (2.52 Å long).", "For the three strongest lines by the unsettled areas, the sites with at least 15% of the kinetic energy are: Se2 (51%) and Se1 (30%) in the A′ line at 197 cm⁻¹; Se2 (30%), Zn (23%) and Se1 (22%) in the A′ line at 190 cm⁻¹; Se2 (45%) and Cu (21%) in the A′ line at 191 cm⁻¹. An element's sites are numbered in the structure's order.", "With a least direct gap of only 0.67 eV in r²SCAN, the Raman strengths are rough, and in our test a gap of 1.2 eV gave ZnO the wrong strongest line. They grow fast as a gap narrows, so any error in the gap shows in them, and a laser of 2.33 eV that is near the real gap, or above it, gives other strengths, by resonance.", "Polar modes are given at their transverse frequencies, with only the Raman area that is scattered within about 15 cm⁻¹ of those. Their longitudinal and oblique waves scatter at other frequencies, up to 401 cm⁻¹, and are left out of the lines, the total and the shares."]}, "run_times": {"this_property": ["r²SCAN DFPT Γ-point phonons, permittivity and Born charges with their ground state (8 atoms, 245 k-points, further k-points of its own for the field's response): 2.4 min on 16 vCPUs (AMD EPYC).", "r²SCAN DFPT Raman tensors and χ⁽²⁾ with their ground state (8 atoms, 4×4×4 k-mesh, 384-point k-mesh for the density and further k-points of its own for the field's response): 17 min on 16 vCPUs (AMD EPYC).", "Together these used 5.1 vCPU-hours."]}}